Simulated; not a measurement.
{"formula": "Ti2FePdSb2", "space_group": "I-42d", "property": "orbital make-up of the electronic states", "method": {"name": "r²SCAN, with Löwdin's projections of the states", "program": "our DFT code", "known_error": "In our tests on 61 crystals, our DFT code and VASP agreed within 0.05 eV on a centre and 1 point on a share nine times in ten, but another choice of orbitals often changes a share by 10 to 60% of itself, and typically moves a centre by 0.1 eV, or by 0.3 for an early metal's d and 0.7 for a metal's p."}, "notes": ["Our DFT code projects the states on free atoms' orbitals, made orthogonal by Löwdin's method, and our own script averages over energy, so counts and shares are approximate.", "A shell's centre is the mean energy of the middle 80% of its filled states, over all its element's atoms, and its marks are the means around their 10% and 90% points. Its count includes its share of the bonds, so a formally empty shell has one too.", "Energies are from the valence-band top, and states are counted down to −12 eV, or −17 for Ti 3d, Sb 5s and Sb 5p. A shell may have gaps between its marks, so its centre is a mean and needn't be a level. Weight in a distant band can pull a mark far out, and the centre too.", "The shares of the highest filled and the lowest empty state are means over any states that are degenerate with them. Those within 0.3 eV can differ, since a flatter band nearby can outweigh that state.", "The rest of the states lies in shells that aren't named, such as most elements' outer s, or in no orbital, as between the atoms. Most metals' empty p shells aren't projected on, so their neighbours' counts and shares take in part of that weight.", "These states are calculated without spin–orbit coupling, which would split Sb 5p.", "The remaining notes are on the crystal's structure and ground state.", "r²SCAN's large moments can open a gap in a chalcogenide or pnictide of Fe, Co or Ni that is really a metal, as FeSe is, though a real gap may also be over twice as wide.", "r²SCAN can choose the wrong magnetic order, or give one to a crystal that really has none."], "structure": {"cell": {"a": 6.061, "c": 11.979}, "sites": [["Ti", "8d", 0.2342, 0.25, 0.125], ["Fe", "4a", 0, 0, 0], ["Pd", "4b", 0, 0, 0.5], ["Sb", "8d", 0.7635, 0.25, 0.125]], "relaxed_in": "r²SCAN", "starting_structure": "a calculated one from the Open Quantum Materials Database"}, "values": {"filled_shells": {"Ti 3d": {"electrons_per_atom": 2.9, "centre_eV": -1.93, "lower_mark_eV": -5.1, "upper_mark_eV": -0.6}, "Fe 3d": {"electrons_per_atom": 7.1, "centre_eV": -1.74, "lower_mark_eV": -3.4, "upper_mark_eV": -0.7}, "Pd 4d": {"electrons_per_atom": 9.2, "centre_eV": -4.51, "lower_mark_eV": -5.6, "upper_mark_eV": -2.8}, "Sb 5s": {"electrons_per_atom": 1.5, "centre_eV": -10.44, "lower_mark_eV": -11.2, "upper_mark_eV": -6.9}, "Sb 5p": {"electrons_per_atom": 3.8, "centre_eV": -3.84, "lower_mark_eV": -5.8, "upper_mark_eV": -1.5}}, "shares_within_0.3_eV_of_the_valence_band_top_percent": {"Fe 3d": 52, "Ti 3d": 29, "Sb 5p": 7, "Pd 4d": 1, "Sb 5s": 1, "the rest": 10}, "shares_within_0.3_eV_of_the_conduction_band_bottom_percent": {"Ti 3d": 71, "Fe 3d": 12, "Sb 5p": 8, "Pd 4d": 6, "the rest": 3}, "shares_of_the_highest_filled_state_percent": {"Fe 3d": 61, "Ti 3d": 17, "Sb 5p": 7, "Pd 4d": 2, "Sb 5s": 1, "the rest": 12}, "shares_of_the_lowest_empty_state_percent": {"Ti 3d": 68, "Pd 4d": 12, "Fe 3d": 10, "Sb 5p": 7, "the rest": 2}}, "ground_state": {"method": "r²SCAN", "program": "our DFT code", "energy_above_hull_meV_per_atom": 0, "magnetic_order": "ferrimagnetic"}, "run_times": {"this_property": ["Our DFT code, r²SCAN single point with density of states (12 atoms, 6×6×6 k-mesh, 10×10×10 k-mesh for the density of states, spin-polarised): 1.8 min on 16 vCPUs (AMD EPYC)."]}}